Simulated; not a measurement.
{"material": "amorphous Hf₂Si₂O₅N₂", "defect": "N in place of O", "method": "These results are calculated by density functional theory, in the hybrid HSE06 unless a key names another functional. The film is modelled by 6 periodic cells, with no surface, which were chosen from 12 for a low energy, a wide gap and few dangling bonds. First the learned potential PET-MAD-S 1.6 quenched them from the melt at about 70 K/ps, with springs to keep hot anions from pairing. r²SCAN then aged each by keeping whichever of over 100 local disturbances lowered it, and r²SCAN+rVV10 relaxed it to zero stress. Plain r²SCAN then relaxed its atoms once more. Each site is a random O atom of a cell. The film only relaxes about the defect, and isn't melted or annealed with it, so an impurity that was there during growth may be bonded otherwise. Our plane-wave PAW DFT code relaxed each charge at fixed volume and spin, first in r²SCAN (500 eV) from distorted starts and from the neighbouring charges' structures, and then in HSE06 (450 eV) from the best of those, at Γ. Spin–orbit coupling and zero-point motion are left out. Charged cells have Kumagai and Oba's correction, and vertical levels that of Gake et al., both in our own code, with the film's dielectric constants from perturbation theory in r²SCAN, at Γ in one to three of its cells.", "known_error": "In our tests, mostly on vacancies, H and main-group guests in oxides and nitrides, a site's thermodynamic level in HSE06 moved by 0.05 eV in VASP at the same structures (root mean square), by 0.2 in a cell four times as large, and by 0.2 with 60% more starts, which moved a mean of six sites by 0.1. Most hardly moved, and a few by 1 eV or more. Those starts moved HSE06's vertical levels by 0.4 eV, and formation energies in both HSE06 and r²SCAN by 0.2, apart from two sites in Si₃N₄. Where we compared them, HSE06's gaps of such cells lay from about 1.5 eV under measured ones (SiO₂ and AlN) to about 1 over (Nb₂O₅), so whether a level near an edge is in a real film's gap isn't settled.", "check_against_measurements": "We found no measured level of an identified defect in an amorphous nitride. In HSE06, eleven vertical levels in amorphous oxides were 0.9 eV from measured absorption, photoemission and detrapping energies (root mean square), which misses our bar of 0.6, though an absorption also has the attraction that these leave out. The error in a change was 1.2 eV, against 2.1 for predicting none. HSE06's thermodynamic levels in two silicate glasses failed against redox potentials in melts: under 80% of pairs were in order, and changes were worse than predicting none. A melt compensates each charge and these cells don't, and the errors follow the defect's charge, by about 1 eV for each unit.", "definitions": "A level is the Fermi level at which two relaxed charges are equal in energy, whatever barrier lies between them. A vertical level keeps the atoms of its first charge, and has no attraction between electron and hole. Each method's edges are its own highest filled and lowest empty levels of the same cell with nothing added. They can be tail states, and they and the film's own traps can lie on the miscoordinated atoms that a fast quench leaves. U is the level at which a charge gains an electron less that at which it loses one. It is given only at sites where every carrier is on or beside the defect, so its mean needn't be the difference of the mean levels. A carrier counts as spread if under about half of it lies in a sphere of 15 atoms' volume. So small a cell can't hold a shallow, hydrogen-like state. A state with no unpaired electron is spin-restricted. Each method has its own state of each charge, which is the lowest that it found, except that one with a spread carrier has to be 0.7 eV lower to count, and one with a carrier trapped elsewhere 0.5 eV. Charges that weren't tried can be lower, as the film itself can trap further carriers. A bond is any contact within 0.45 Å of the covalent radii's sum that no third atom bridges at over 80°. Formation energies have the Fermi level at the method's own valence edge, and exchange atoms with N₂ molecules and O₂ molecules. They leave out what the glass itself gained, where undoing the defect shows a gain. An atom's spin or share is that in its Voronoi cell.", "charges_tried": ["+1", "0", "−1"], "site": "5 of 6", "place_angstrom": [5.23, 5.86, 8.55], "bonds_of_the_O_that_was_there_in_r2scan": "Si at 1.64, Si at 1.65 Å", "the_host_cells_atoms_by_number_of_bonds_in_r2scan": {"Hf": {"4": 2, "5": 2, "6": 10, "7": 6}, "N": {"3": 11, "4": 8, "5": 1}, "O": {"2": 23, "3": 24, "4": 3}, "Si": {"4": 20}}, "structure_before_relaxing_made_from_the_r2scan_host": {"lattice_angstrom": [[10.618, -0.481, -0.106], [-0.513, 11.614, -0.284], [-0.089, -0.256, 11.61]], "positions_angstrom": {"Hf1": [6.09, 10.87, 4.7], "Hf2": [5.88, 0.7, 11.68], "Hf3": [9.76, 3.67, 6.21], "Hf4": [1.76, 4.45, 9.17], "Hf5": [2.47, 8.96, 8.69], "Hf6": [9.91, 1.91, 2.24], "Hf7": [1.46, 0.13, 4.27], "Hf8": [2.86, 9.08, 4.97], "Hf9": [1.27, 7.53, 0.09], "Hf10": [4.61, 1.4, 3.72], "Hf11": [6.99, 8.47, 8.68], "Hf12": [1.08, 6.0, 3.4], "Hf13": [9.9, 6.25, 8.95], "Hf14": [1.81, 0.58, 9.73], "Hf15": [5.32, -0.4, 8.41], "Hf16": [8.43, -0.03, 9.3], "Hf17": [5.89, 6.72, 4.88], "Hf18": [1.42, 6.44, 6.51], "Hf19": [10.07, 9.62, 10.82], "Hf20": [10.38, 9.17, 7.0], "N21": [6.14, 7.63, 6.65], "N22": [10.36, 0.13, 10.39], "N23": [6.43, 0.44, 9.86], "N24": [4.68, 5.22, 5.79], "N25": [2.71, 1.22, 2.49], "N26": [1.7, 9.86, 3.48], "N27": [3.56, 3.17, 3.98], "N28": [1.33, 4.07, 2.5], "N29": [8.08, 9.82, 10.1], "N30": [0.23, 5.09, 7.69], "N31": [3.77, 3.9, 9.77], "N32": [4.62, 10.05, 6.0], "N33": [8.84, 2.13, 9.4], "N34": [4.44, 7.88, 3.98], "N35": [3.41, 7.6, 6.94], "N36": [6.13, 10.68, 0.53], "N37": [3.26, 1.52, 11.28], "N38": [-0.24, 3.24, 0.46], "N39": [10.15, 5.33, 4.83], "N40": [0.63, 1.97, 3.83], "O41": [10.26, 7.29, 3.1], "O42": [2.8, 5.41, 7.72], "O43": [8.35, 2.83, 2.98], "O44": [2.47, 7.1, 2.05], "O45": [5.02, 6.34, 1.87], "O46": [7.47, 2.22, 0.49], "O47": [5.77, 5.27, 11.04], "O48": [8.82, 7.84, 8.15], "O49": [6.4, 3.51, 9.19], "O50": [4.63, 1.17, 7.47], "O51": [4.69, 9.06, 8.51], "O52": [9.15, 0.14, 1.98], "O53": [9.87, 9.94, 2.9], "O54": [4.3, 8.8, 1.39], "O55": [5.83, 2.0, 2.27], "O56": [2.04, 4.97, 5.07], "O57": [7.78, 6.66, 4.2], "O58": [4.47, 3.91, 0.88], "O59": [8.12, 3.71, 7.21], "O60": [2.02, 1.0, 7.81], "O61": [1.74, 7.43, 4.76], "O62": [2.45, 8.1, 10.43], "O63": [8.56, 4.93, 9.47], "O64": [5.99, 1.1, 5.02], "O65": [6.79, 4.5, 1.77], "O66": [2.13, 4.4, -0.09], "O67": [7.2, 9.95, 3.24], "O68": [10.13, 1.73, 6.39], "O69": [0.36, 5.96, 1.21], "O70": [8.37, 9.26, 0.91], "O71": [1.72, 9.71, 6.63], "O72": [3.01, 10.9, 9.09], "O73": [3.08, 0.7, 5.34], "O74": [7.27, -1.31, 8.09], "O75": [9.26, 10.97, 7.5], "O76": [0.87, 5.91, 10.16], "O77": [10.39, 10.8, 5.43], "O78": [0.55, 10.12, 9.12], "O79": [3.05, 3.07, 6.58], "O80": [-0.44, 8.03, 10.62], "O81": [4.67, 10.92, 3.02], "O82": [0.99, 2.65, 9.65], "O83": [9.69, 7.99, 5.55], "O84": [0.76, 7.8, 7.92], "O85": [1.76, -0.21, 0.22], "O86": [0.51, 9.14, 1.12], "O87": [6.41, 8.04, 10.59], "O88": [8.33, -0.1, 5.69], "O89": [3.76, 11.34, 0.65], "Si90": [7.13, 2.93, 1.91], "Si91": [9.35, 6.81, 4.5], "Si92": [3.2, 1.47, 6.83], "Si93": [5.55, 5.13, 0.95], "Si94": [10.17, 1.83, 10.39], "Si95": [4.04, 7.54, 2.38], "Si96": [8.38, 10.25, 2.23], "Si97": [0.35, 9.21, 2.73], "Si98": [4.81, 8.63, 6.88], "Si99": [9.75, 0.18, 6.35], "Si100": [8.0, 3.52, 8.86], "Si101": [7.07, 9.29, 11.37], "Si102": [0.84, 4.42, 0.93], "Si103": [4.27, 6.06, 7.24], "Si104": [4.78, 10.32, 1.49], "Si105": [3.4, 3.22, 11.27], "Si106": [2.08, 2.71, 3.21], "Si107": [3.43, 4.12, 5.36], "Si108": [5.3, 4.61, 9.61], "Si109": [2.92, 0.67, 0.92], "N110": [5.23, 5.86, 8.55]}}, "gap_in_hse06_ev": 4.62, "gap_in_r2scan_ev": 3.65, "levels": [{"charges": "+1/0", "above_valence_edge_in_hse06_ev": 1.85, "below_conduction_edge_in_hse06_ev": 2.77, "above_valence_edge_in_r2scan_ev": 1.06, "notes_on_hse06": ["Here a carrier lies mainly on the film's atoms beyond the defect's first neighbours at charge +1, in a trap that the film has anyway or that the defect made."]}, {"charges": "0/−1", "above_valence_edge_in_hse06_ev": 1.08, "below_conduction_edge_in_hse06_ev": 3.54, "above_valence_edge_in_r2scan_ev": 0.54}, {"charges": "+1/−1", "above_valence_edge_in_hse06_ev": 1.47, "below_conduction_edge_in_hse06_ev": 3.15, "above_valence_edge_in_r2scan_ev": 0.8, "notes_on_hse06": ["Here a carrier lies mainly on the film's atoms beyond the defect's first neighbours at charge +1, in a trap that the film has anyway or that the defect made."]}], "vertical_levels": [{"from_charge": "0", "to_charge": "−1", "above_valence_edge_in_hse06_ev": 2.31, "below_conduction_edge_in_hse06_ev": 2.31}], "states_in_hse06": [{"charge": "+1", "unpaired_electrons": 0, "carriers": "some trapped elsewhere in the film", "lowest_of_the_charges_tried_at_fermi_levels": "below 1.47 eV", "formation_energy_in_hse06_ev": 3.19, "formation_energy_in_r2scan_ev": 3.84, "correction_included_in_hse06_ev": 0.23, "bonds_of_the_added_N": "Si at 1.70, Si at 1.71, Hf at 2.30 Å", "new_bonds_between_anions": ["N22–N29 at 1.49 Å"], "trapped_pairs": [{"what": "two holes, in a new bond", "mainly_on": [{"atom": "N22", "from_the_added_atom_angstrom": 7.0, "bonds": "N at 1.49, Si at 1.80, Hf at 2.28, Hf at 2.75 Å"}, {"atom": "N29", "from_the_added_atom_angstrom": 5.6, "bonds": "N at 1.49, Si at 1.78, Hf at 2.02, Hf at 2.15 Å"}]}], "other_minima": [{"uncorrected_energy_over_this_in_hse06_ev": 1.54, "unpaired_electrons": 0, "carriers": "on or beside the defect"}], "unpaired_electrons_tried_in_either_method": [0, 2], "starts": {"HSE06": 2, "r²SCAN": 12}, "largest_force_ev_per_angstrom": 0.04, "relaxed_positions_of_atoms_that_moved_over_0.15_angstrom": {"Hf6": [9.93, 1.98, 2.38], "Hf11": [6.78, 7.97, 8.52], "Hf16": [8.3, -0.01, 9.07], "Hf17": [5.84, 6.7, 4.74], "Hf19": [10.26, 9.5, 10.95], "N21": [6.11, 7.7, 6.44], "N22": [9.97, -0.05, 10.69], "N29": [8.45, 10.47, 10.33], "N36": [6.18, 10.86, 0.56], "N37": [3.44, 1.55, 11.27], "O45": [5.08, 6.38, 2.04], "O47": [5.75, 5.45, 11.14], "O48": [8.75, 7.73, 8.21], "O49": [6.39, 3.61, 9.34], "O52": [9.14, 0.23, 2.17], "O58": [4.42, 4.05, 0.92], "O66": [2.06, 4.23, -0.12], "O70": [8.48, 9.43, 0.89], "O74": [7.26, -1.57, 8.24], "O82": [0.85, 2.37, 9.81], "O87": [6.81, 8.47, 10.46], "O88": [8.22, -0.16, 5.96], "Si94": [9.98, 1.74, 10.51], "Si101": [7.25, 9.69, 11.38], "Si108": [5.33, 4.82, 9.65], "N110": [5.41, 6.13, 8.57]}}, {"charge": "0", "unpaired_electrons": 1, "carriers": "on or beside the defect", "formation_energy_in_hse06_ev": 5.04, "formation_energy_in_r2scan_ev": 4.9, "bonds_of_the_added_N": "Si at 1.75, Si at 1.76, Hf at 2.80 Å", "atoms_with_most_spin": [{"atom": "N110", "spin": 0.83}], "unpaired_electrons_tried_in_either_method": [1], "starts": {"HSE06": 1, "r²SCAN": 12}, "largest_force_ev_per_angstrom": 0.039, "relaxed_positions_of_atoms_that_moved_over_0.15_angstrom": {"N110": [5.34, 6.05, 8.61]}}, {"charge": "−1", "unpaired_electrons": 0, "lowest_of_the_charges_tried_at_fermi_levels": "above 1.47 eV", "formation_energy_in_hse06_ev": 6.12, "formation_energy_in_r2scan_ev": 5.44, "correction_included_in_hse06_ev": 0.14, "bonds_of_the_added_N": "Si at 1.70, Si at 1.70, Hf at 2.31 Å", "unpaired_electrons_tried_in_either_method": [0], "starts": {"HSE06": 1, "r²SCAN": 8}, "largest_force_ev_per_angstrom": 0.042, "relaxed_positions_of_atoms_that_moved_over_0.15_angstrom": {"Hf1": [6.03, 11.0, 4.76], "Hf11": [6.75, 8.01, 8.68], "Hf16": [8.45, -0.2, 9.39], "N21": [6.04, 7.63, 6.52], "N22": [10.48, 0.1, 10.31], "N29": [8.21, 9.88, 10.42], "N31": [3.86, 4.03, 9.82], "O48": [8.66, 7.63, 8.24], "O63": [8.71, 4.8, 9.58], "O67": [7.22, 10.12, 3.42], "O70": [8.11, 9.05, 1.17], "O74": [7.26, -1.58, 8.32], "O88": [8.16, 0.02, 5.97], "Si108": [5.41, 4.76, 9.63], "N110": [5.44, 6.1, 8.58]}}]}